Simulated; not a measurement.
{"formula": "CaCu2F8", "space_group": "I422", "property": "surface energy and band edges", "of": {"face": "(0 0 1)", "termination": "half a plane of Cu, with 4 F at 1.22 Å beneath it as cut"}, "method": {"name": "r²SCAN on a slab", "program": "dft"}, "notes": ["The cut leaves half of one plane on each side, and a face that ends in a whole plane can have very different values.", "The cut breaks 14.1 Cu–F (1.75 Å) bonds per nm², for the two new faces together.", "The slab is bare and stoichiometric. A learned potential (PET-OMat) chose its cut and starting positions, from which r²SCAN relaxed it.", "The remaining notes are on the crystal's structure and ground state.", "In our tests on oxides and fluorides of Cu or Ag that is beyond divalent, the gap in r²SCAN was typically 45 to 65% narrower than HSE06's, which may itself be too wide."], "caution": "Some of these results are doubtful; see the notes after them.", "structure": {"cell": {"a": 5.328, "c": 10.213}, "sites": [["Ca", "2a", 0, 0, 0], ["Cu", "4d", 0, 0.5, 0.25], ["F", "16k", 0.1607, 0.327, 0.8698]], "relaxed_in": "r²SCAN", "starting_structure": "a calculated one from the Open Quantum Materials Database", "slab": {"atoms": 33, "thickness_A": 15.3, "surface_cell": {"a": 5.33, "b": 5.33, "gamma": 90.0}}}, "values": {"surface_energy_J_per_m2": null, "ionisation_energy_eV": null, "electron_affinity_eV": null}, "ground_state": {"method": "r²SCAN", "program": "dft", "energy_above_hull_meV_per_atom": 75, "magnetic_order": "none"}, "notes_on_the_results": {"notes": ["More than 3.5 Å below the face, neighbouring atoms move 0.5 Å against each other as the slab relaxes, so it may no longer be a piece of this crystal. So its figures are unreliable, and none is given as a value.", "The remaining notes are on the crystal's structure and ground state.", "The crystal's relaxation began in space group P1 with 11 atoms in the primitive cell, and ended within 0.03 Å of the higher symmetry of space group I422."], "on_the_method": {"known_error": "None applies, since it gives no value."}}, "run_times": {"this_property": ["The learned potential PET-OMat, first guess at the structure, which DFT may not use (11 atoms): 16 s on 4 vCPUs (AMD EPYC).", "The learned potential PET-OMat, screening and relaxations of candidate slabs, 3 runs (at most 128 atoms): from 2.6 min (1 face) to 7.1 min (12 faces) on 16 vCPUs (AMD EPYC), summing to 13 min.", "r²SCAN relaxation in a fixed cell, 5 runs (cell with vacuum): from 17 s (33 atoms, 16 k-points, 7 steps) to 29 s (66 atoms, 9 k-points, 6 steps) on 16 vCPUs, summing to 1.9 min.", "r²SCAN single point, 4 runs (cell with vacuum): from 7 s (33 atoms, 16 k-points) to 44 s (66 atoms, 12 k-points) on 16 vCPUs, summing to 78 s.", "r²SCAN single point, 6 runs: from 5 s (11 atoms, 96 k-points) to 19 s (33 atoms, 16 k-points, cell with vacuum) on 4 vCPUs (AMD EPYC), summing to 66 s.", "r²SCAN single point with band energies, 2 runs (cell with vacuum): 37 s (55 atoms, 16 k-points, bands at 26 k-points) and 4.3 min (66 atoms, 12 k-points, bands at 20 k-points) on 16 vCPUs.", "r²SCAN single point with band energies, 2 runs (11 atoms, bands at 1 k-point): 4 s (75 k-points) and 4 s (48 k-points) on 4 vCPUs (AMD EPYC).", "HSE06 single point with band energies (11 atoms, 75 k-points, bands at 2 k-points): 24 s on 16 vCPUs (Intel Xeon).", "HSE06 single point, 2 runs (cell with vacuum): 24 s (44 atoms, 4 k-points) and 64 s (33 atoms, 9 k-points) on 16 vCPUs.", "Together these used 6.1 vCPU-hours.", "These runs were for 3 cuts of its faces together."]}}